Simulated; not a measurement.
{"step": "SiBrCl2* → SiCl2* + Br*", "face": "Mo₃Si(110)", "about": "Part of a network of reactions for the thermal atomic layer deposition of Mo3Si on itself. The slab was cut from the crystal at rev-vdW-DF2's lattice (a = 4.891 Å), and is 6.7 Å thick, with its lowest 44% of atoms held and Si outermost. In rev-vdW-DF2 it had the lowest surface energy of 15 endings of 5 low-index faces that aren't polar, each in its smallest cell, at chemical potentials midway between those of the film's equilibria with its two neighbouring solids. In rev-vdW-DF2's tests of this slab with Cl, CO and an adatom, a finer k-mesh than the energies' moved an energy of adsorption by up to 0.008 eV (0.5%), a wider cell (where the site was the same) by 0.005 eV (0.3%), and more held layers by 0.05 eV (3.1%), where the percentages are of those energies' mean size.", "method": "Plane-wave PAW DFT in our DFT code. rev-vdW-DF2 made the structures and vibrations, from starts that learned potentials proposed, and r²SCAN+rVV10, optB88-vdW and RPBE are single points on those structures. optB88-vdW is close kin to rev-vdW-DF2, so their agreement shows little, and RPBE has no dispersion, so it binds large fragments too weakly. A star marks what is adsorbed. Each fragment is alone in its cell on a clean face, where a film that grows is crowded and rough. Energies are electronic, with no zero-point energy unless they say so. The slab is Mo48Si24, with its lowest 32 atoms held, in a cell of 1.35 nm² by 22.5 Å, with a dipole correction. Its k-mesh is 2×2 shifted for structures and 3×3 shifted for energies, which are extrapolated from a Gaussian smearing of 0.2 eV. Each energy had a search for lower electronic states. rev-vdW-DF2's also tested for a magnet, and the other methods have spin only where it found one. Wavenumbers are with the slab held still, so by the reduced mass the stretch of a bond to one of its atoms is too low, by up to about half where that atom is much the lighter. Reactants and products are each at their lowest found, and apart, from runs that aren't among those timed here. Atoms count as bonded within 1.22 times the sum of their covalent radii plus 0.1 Å, and hollows of different stacking aren't told apart.", "search": "The learned potential PET-MAD began 18 scans and 40 guesses with the bonds half made, and refined the lowest, which it also tried at 24 other places. Another learned potential climbed from 32 copies of the lowest tops. DFT tried 2 of the lowest paths, and a lower one may exist. Moves between sites and conformers are taken to be faster than the step. One calculator jumped between all these structures, which is the likely cause of any warning on its trajectory's energy.", "known_errors": ["Against 15 barriers of small molecules on Ru, Rh, Ir and NiAl, derived from measurements (three are those of functionals that match molecular beams, one of them RPBE), the mean absolute error was 0.41 eV (46% of the mean size) in rev-vdW-DF2, 0.50 (55%) in r²SCAN+rVV10, 0.35 (39%) in optB88-vdW and 0.16 (18%) in RPBE. On average rev-vdW-DF2 put the 7 from the gas 0.56 eV (77%) too low, the 5 splittings on the surface 0.29 eV (31%) too low and the 3 recombinations 0.28 eV (22%) too high. In rev-vdW-DF2, 29 differences between them of over 0.2 eV (0.87 on average) were 58% off, and 86% had the right sign. So rev-vdW-DF2 missed our pass mark (0.2 eV and 25%, with differences under 50% off and 85% right in sign). RPBE met it. Trends between faces are barely tested. No measured case had a halogen, a precursor or a large ligand, or was on Mo or a silicide.", "A random 162 steps were searched again on PET-MAD alone, about three times as hard and from another seed. In rev-vdW-DF2 its top was over 0.1 eV lower (about 14% of a typical barrier) in 24, and that much higher in 11. Only 10 of the lower ones were converged saddles that lead to the products, and those were at most 0.5 eV lower.", "As a test of the program alone, VASP made r²SCAN+rVV10 single points on the same structures for 1099 steps of smaller fragments without spin. Its barriers differed from our DFT code's by a mean 0.004 eV (0.6% of their mean size), and by at most 0.03."], "outcome": "The top is a saddle that was converged on DFT's forces, with a negative curvature along its mode. DFT relaxations from its two sides gave the structures before and after it. Those could stop at 0.05 eV/Å, so either may be a shelf and no true minimum.", "top_above_the_reactants_eV": {"rev-vdW-DF2": 0.19, "r²SCAN+rVV10": 0.24, "optB88-vdW": 0.23, "RPBE": 0.32, "range": "0.13 eV, 53% of their mean size (0.05 eV without RPBE)"}, "reaction_energy_eV": {"rev-vdW-DF2": 0.02, "r²SCAN+rVV10": 0.01, "optB88-vdW": 0.07, "RPBE": 0.09, "range": "0.08 eV, of values near zero (0.06 eV without RPBE)", "signs": "too near zero to tell"}, "rates": {"about": "By transition-state theory, at kT/h over the highest in free energy of the top and the two sides, with no tunnelling, diffusion or count of equivalent paths. Where two fragments meet, a constant is per site, and is to be multiplied by both coverages. The adsorbate's atoms vibrate harmonically on a rigid slab, with imaginary modes and those under 50 cm⁻¹ raised to that, which understates the entropy of what is loosely bound.", "°C": [200, 300, 400], "forward": {"rev-vdW-DF2_zero_point_change_to_the_top_eV": -0.02, "rev-vdW-DF2_prefactor_over_the_top_at_300_°C_per_s": "4.0e+12", "log10_rate_constant_per_s": {"rev-vdW-DF2": [10.7, 11.0, 11.3], "r²SCAN+rVV10": [10.2, 10.6, 11.0], "optB88-vdW": [10.3, 10.7, 11.0], "RPBE": [9.4, 9.9, 10.4], "range": [1.3, 1.1, 0.9], "range_without_RPBE": [0.5, 0.4, 0.3]}}, "backward": {"rev-vdW-DF2_zero_point_change_to_the_top_eV": -0.01, "rev-vdW-DF2_prefactor_over_the_top_at_300_°C_per_s": "3.5e+12", "log10_rate_constant_per_s": {"rev-vdW-DF2": [10.8, 11.1, 11.4], "r²SCAN+rVV10": [10.2, 10.7, 10.9], "optB88-vdW": [10.9, 11.2, 11.4], "RPBE": [10.2, 10.6, 10.9], "range": [0.7, 0.6, 0.5], "range_without_RPBE": [0.7, 0.5, 0.5]}}}, "in_rev-vdW-DF2": {"apart": {"SiBrCl2*": "Si to 1 Mo; Br to 1 Mo", "Br*": "Br to 1 Mo and 1 Si", "SiCl2*": "Cl to 1 Mo; Si to 2 Mo and 1 Si"}, "along_the_path": {"before": {"eV_against_the_top_on_the_structures_mesh": -0.15, "parting_Si2–Br4_Å": 2.45, "bonded": "Si to 1 Mo and 1 Si; Cl to 1 Mo; Br to 1 Mo"}, "top": {"eV_against_the_top_on_the_structures_mesh": 0.0, "parting_Si2–Br4_Å": 3.02, "bonded": "Si to 1 Mo and 1 Si; Cl to 1 Mo; Br to 1 Mo and 1 Si"}, "after": {"eV_against_the_top_on_the_structures_mesh": -0.1, "parting_Si2–Br4_Å": 3.6, "bonded": "Si to 2 Mo and 1 Si; Cl to 1 Mo; Br to 1 Mo and 1 Si"}}, "at_the_top": {"bonds_to_the_slab_Å": {"Si2–Mo(s)": [2.4], "Si2–Si(s)": [2.79], "Cl3–Mo(s)": [2.7], "Br4–Si(s)": [2.77], "Br4–Mo(s)": [2.79]}, "own_bonds_Å": {"Cl1–Si2": 2.07, "Si2–Cl3": 2.19}, "bader_charge_e": -0.59, "bader_charges_e": {"Cl1": -0.71, "Si2": 1.3, "Cl3": -0.69, "Br4": -0.48}, "work_function_eV": {"clean": 4.7, "with_it": 4.98}, "d_band_centre_of_the_bonded_atoms_when_clean_eV": -0.28, "largest_move_of_a_slab_atom_Å": 0.13, "wavenumbers_cm-1": "76i 35 47 61 91 114 126 145 169 227 397 535", "structure_Å": "Cl1 0.00 0.00 3.58; Si2 -0.68 -0.72 1.76; Cl3 -2.79 -1.05 2.21; Br4 0.05 -3.62 2.14; Mo(s) 0.07 -0.70 -0.52; Si(s) -1.51 1.29 0.01; Mo(s) -3.05 -0.94 -0.47; Mo(s) 0.92 -3.75 -0.51; Si(s) -1.43 -2.90 -0.09"}}, "run_times": ["a search for a fragment's poses with the learned potential PET-MAD (76 atoms): 484 s on 16 vCPUs (AMD EPYC).", "a search for a step's saddles with the learned potential PET-MAD (76 atoms): 1,013 s on 16 vCPUs (AMD EPYC).", "rev-vdW-DF2 search for a saddle and its ends in our DFT code, with the learned potential PET-MAD choosing the steps (76 atoms): 596 s on 16 vCPUs (AMD EPYC).", "rev-vdW-DF2 relaxation of a slab in our DFT code (72 atoms): 31 s on 16 vCPUs (AMD EPYC).", "rev-vdW-DF2 single point on a slab in our DFT code, with a search for lower electronic states, 3 runs (72 to 76 atoms): 19 to 465 s each on 16 vCPUs (AMD EPYC, Intel Xeon).", "r²SCAN+rVV10 single point on a slab in our DFT code, with a search for lower electronic states, 2 runs (72 to 76 atoms): 95 to 140 s each on 16 vCPUs (AMD EPYC).", "optB88-vdW single point on a slab in our DFT code, with a search for lower electronic states, 2 runs (72 to 76 atoms): 30 to 78 s each on 16 vCPUs (AMD EPYC).", "RPBE single point on a slab in our DFT code, with a search for lower electronic states, 2 runs (72 to 76 atoms): 39 to 42 s each on 16 vCPUs (AMD EPYC).", "searches for saddles and their ends with a learned potential, and not DFT (76 atoms): 14 s on one shared H100.", "rev-vdW-DF2 force constants of an adsorbate by finite differences in our DFT code (76 atoms): 494 s on 16 vCPUs (AMD EPYC)."]}